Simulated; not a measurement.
{"series": "Fluorite oxides with 2 La on cation sites and 2 Ta on cation sites, in a cell of 32 formula units, as a (001) film at +2% strain", "what_changes": "the host", "about": "These values are gathered from the members' own records, and the series may have further members that aren't given here. A pair of members is compared in the methods that have both. The methods disagree on it if two put it in opposite orders, each by more than any stated margin, and it's otherwise too close to tell if one is within that margin. Signs are counted likewise. A percentage is null where the mean size is within the margin. Agreement between methods doesn't show that they're right.", "quantities": [{"quantity": "the monoclinic (P2₁/c) phase's energy over that of the polar phase in the film's named orientation, in meV per formula unit"}, {"quantity": "the tetragonal (P4₂/nmc) phase's energy over that of the polar phase in the film's named orientation, in meV per formula unit"}, {"quantity": "the best-oriented polar phase's energy over that of the polar phase in the film's named orientation, in meV per formula unit"}, {"quantity": "the polar phase's gap, in eV", "methods_and_checks": ["DFT, from structures that the learned potential PET-MAD proposed. Each semilocal functional has its own relaxations, and any other method is a single point on those of r²SCAN+rVV10. A film is a bulk cell, strained from its own composition's stress-free polar phase. The gap counts a defect's level. The nearest checks against measurements follow. The HSE06 gap, against a film of Hf0.5Zr0.5O2: 6% too high on 1 value (mark 10%). This met our marks."], "members": [{"member": "Hf0.5Zr0.5O2", "r²SCAN+rVV10": 4.16, "r²SCAN": 4.21, "PBEsol": 3.66, "LDA": 3.62}, {"member": "HfO2", "r²SCAN": 4.25, "PBEsol": 3.7, "LDA": 3.66}, {"member": "ZrO2", "r²SCAN+rVV10": 4.14, "PBEsol": 3.64, "LDA": 3.61}]}, {"quantity": "the barrier to uniform reversal by the tetragonal structure, in meV per formula unit"}, {"quantity": "the barrier to uniform reversal across the cation planes, in meV per formula unit"}, {"quantity": "the barrier on the lowest free path found, in meV per formula unit"}, {"quantity": "the polarisation that reverses by the tetragonal structure, in μC/cm²", "methods_and_checks": ["DFT, from structures that the learned potential PET-MAD proposed. Each semilocal functional has its own relaxations, and any other method is a single point on those of r²SCAN+rVV10. A film is a bulk cell, strained from its own composition's stress-free polar phase. The nearest checks against measurements follow, for r²SCAN+rVV10. The polarisation by the tetragonal route, against spontaneous ones inferred from Y-doped HfO2 films: 12% off on 3 values (mark 20%). This met our marks. That polarisation, against √3 times the remanent one of (111) HfO2 films with Ce, Y or Zr: 2.1 times as large on 5 values (mark 20%); the changes are 46% off; 2 of 2 go the right way. This missed our marks. A remanent value counts only the part of a film that is polar and switches."], "members": [{"member": "Hf0.5Zr0.5O2", "r²SCAN+rVV10": 42.3, "r²SCAN": 37.4, "PBEsol": 43.2, "LDA": 47.4}, {"member": "HfO2", "r²SCAN+rVV10": 43.6, "r²SCAN": 39.0, "PBEsol": 44.0, "LDA": 48.1}, {"member": "ZrO2", "r²SCAN+rVV10": 42.0, "r²SCAN": 37.0, "PBEsol": 43.2, "LDA": 47.4}], "agreement": {"margin": 0.3, "all methods": {"on_each_member's_sign": {"agree": 3, "disagree": 0}, "on_each_pair's_order": {"agree": 2, "disagree": 0, "too_close_to_tell": 1}}, "r²SCAN against r²SCAN+rVV10": {"on_each_member's_sign": {"agree": 3, "disagree": 0}, "on_each_pair's_order": {"agree": 2, "disagree": 0, "too_close_to_tell": 1}, "mean_difference": -4.83, "mean_absolute_difference_as_percent_of_the_mean_size": 11.3, "mean_absolute_difference_in_changes_between_members_as_percent_of_their_mean_size": 25.0}, "PBEsol against r²SCAN+rVV10": {"on_each_member's_sign": {"agree": 3, "disagree": 0}, "on_each_pair's_order": {"agree": 2, "disagree": 0, "too_close_to_tell": 1}, "mean_difference": 0.833, "mean_absolute_difference_as_percent_of_the_mean_size": 2.0, "mean_absolute_difference_in_changes_between_members_as_percent_of_their_mean_size": 50.0}, "LDA against r²SCAN+rVV10": {"on_each_member's_sign": {"agree": 3, "disagree": 0}, "on_each_pair's_order": {"agree": 2, "disagree": 0, "too_close_to_tell": 1}, "mean_difference": 5.0, "mean_absolute_difference_as_percent_of_the_mean_size": 11.7, "mean_absolute_difference_in_changes_between_members_as_percent_of_their_mean_size": 56.2}}}, {"quantity": "the polarisation that reverses across the cation planes, in μC/cm²", "methods_and_checks": ["DFT, from structures that the learned potential PET-MAD proposed. Each semilocal functional has its own relaxations, and any other method is a single point on those of r²SCAN+rVV10. A film is a bulk cell, strained from its own composition's stress-free polar phase. The nearest checks against measurements follow, for r²SCAN+rVV10. The polarisation by the tetragonal route, against spontaneous ones inferred from Y-doped HfO2 films: 12% off on 3 values (mark 20%). This met our marks. That polarisation, against √3 times the remanent one of (111) HfO2 films with Ce, Y or Zr: 2.1 times as large on 5 values (mark 20%); the changes are 46% off; 2 of 2 go the right way. This missed our marks. A remanent value counts only the part of a film that is polar and switches."], "members": [{"member": "Hf0.5Zr0.5O2", "r²SCAN+rVV10": 72.3, "r²SCAN": 76.4, "PBEsol": 71.9, "LDA": 69.6}, {"member": "HfO2", "r²SCAN+rVV10": 72.1, "r²SCAN": 75.7, "PBEsol": 71.9, "LDA": 69.8}, {"member": "ZrO2", "r²SCAN+rVV10": 72.0, "r²SCAN": 76.4, "PBEsol": 71.4, "LDA": 69.1}], "agreement": {"margin": 0.3, "all methods": {"on_each_member's_sign": {"agree": 3, "disagree": 0}, "on_each_pair's_order": {"agree": 0, "disagree": 1, "too_close_to_tell": 2}}, "r²SCAN against r²SCAN+rVV10": {"on_each_member's_sign": {"agree": 3, "disagree": 0}, "on_each_pair's_order": {"agree": 0, "disagree": 0, "too_close_to_tell": 3}, "mean_difference": 4.03, "mean_absolute_difference_as_percent_of_the_mean_size": 5.6, "mean_absolute_difference_in_changes_between_members_as_percent_of_their_mean_size": null}, "PBEsol against r²SCAN+rVV10": {"on_each_member's_sign": {"agree": 3, "disagree": 0}, "on_each_pair's_order": {"agree": 0, "disagree": 0, "too_close_to_tell": 3}, "mean_difference": -0.4, "mean_absolute_difference_as_percent_of_the_mean_size": 0.6, "mean_absolute_difference_in_changes_between_members_as_percent_of_their_mean_size": null}, "LDA against r²SCAN+rVV10": {"on_each_member's_sign": {"agree": 3, "disagree": 0}, "on_each_pair's_order": {"agree": 0, "disagree": 0, "too_close_to_tell": 3}, "mean_difference": -2.63, "mean_absolute_difference_as_percent_of_the_mean_size": 3.7, "mean_absolute_difference_in_changes_between_members_as_percent_of_their_mean_size": null}}}]}